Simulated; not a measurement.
{"fragment": "MoCp", "formula": "MoC5H5", "abbreviations": {"Cp": "cyclopentadienyl, C5H5"}, "face": "hexagonal MoSi₂(10-11)", "about": "Part of a network of reactions for the thermal atomic layer deposition of MoSi2 on itself. The slab was cut from the crystal at rev-vdW-DF2's lattice (a = 4.612, c = 6.600 Å), and is 6.8 Å thick, with its lowest 45% of atoms held and Si outermost. In rev-vdW-DF2 it had the lowest surface energy, by only 0.7%, of 24 endings of 6 low-index faces that aren't polar, each in its smallest cell, at chemical potentials midway between those of the film's equilibria with its two neighbouring solids. In rev-vdW-DF2's tests of this slab with Cl, CO and an adatom, a finer k-mesh than the energies' moved an energy of adsorption by up to 0.02 eV (1.5%), a wider cell (where the site was the same) by 0.02 eV (1.3%), and more held layers by 0.03 eV (2.0%), where the percentages are of those energies' mean size. The solid MoSi2 of a cycle's reactions is the usual form, against which this one's static energy is +0.028 eV an atom in rev-vdW-DF2. The film is taken to be this form of the crystal, though it may grow in another, or be amorphous.", "method": "Plane-wave PAW DFT. rev-vdW-DF2 made the structures and vibrations, from starts that learned potentials proposed, and r²SCAN+rVV10, optB88-vdW and RPBE are single points on those structures. optB88-vdW is close kin to rev-vdW-DF2, so their agreement shows little, and RPBE has no dispersion, so it binds large fragments too weakly. A star marks what is adsorbed. Each fragment is alone in its cell on a clean face, where a film that grows is crowded and rough. Energies are electronic, with no zero-point energy unless they say so. The slab is Mo18Si42, with its lowest 27 atoms held, in a cell of 1.07 nm² by 22.5 Å, with a dipole correction. Its k-mesh is 2×2 shifted for structures and 3×3 for energies, which are extrapolated from a Gaussian smearing of 0.2 eV. Each energy had a search for lower electronic states. rev-vdW-DF2's also tested for a magnet, and the other methods have spin only where it found one. Free molecules and solids were relaxed in rev-vdW-DF2 too, in cells and meshes of their own, and each method has one cutoff for them and the slab. Atoms count as bonded within 1.22 times the sum of their covalent radii plus 0.1 Å, and hollows of different stacking aren't told apart. Wavenumbers are with the slab held still, so by the reduced mass the stretch of a bond to one of its atoms is too low, by up to about half where that atom is much the lighter.", "search": "The learned potential PET-MAD relaxed 112 starts, which were made by docking it at random sites. It then tried 96 changes to the lowest. Another learned potential relaxed 144 more starts. DFT relaxed 5 of the proposed structures.", "known_errors": ["Against 9 binding energies of H, O and small molecules on Ru, Rh and Ir, derived from measurements, the mean absolute error was 0.33 eV (29% of the mean size) in rev-vdW-DF2, 0.49 (43%) in r²SCAN+rVV10, 0.33 (29%) in optB88-vdW and 0.29 (25%) in RPBE. In rev-vdW-DF2, all of them were too strong. RPBE's error is mostly that of NH₃ and two alkanes, which it binds too weakly or not at all. In rev-vdW-DF2, 7 differences between them of over 0.2 eV (0.61 on average) were 25% off, and 100% had the right sign. So rev-vdW-DF2 missed our pass mark (0.2 eV and 25%, with differences under 50% off and 85% right in sign). Trends between faces are barely tested. No measured case had a halogen, a precursor or a large ligand, or was on Mo or a compound.", "In all 26 whole reactions that were checked against tabulated enthalpies (of metal halides, carbonyls and RuO₄), all four methods put the way from the gaseous precursor to the film too far uphill, by a mean 1.6 to 1.9 eV a molecule (47% to 57% of the mean size). Their spread doesn't show this error, and how it's shared among the steps is unknown.", "A random 75 early fragments were searched again, about three times as hard and from another seed. In rev-vdW-DF2 that found a state over 0.1 eV lower (3% of a mean formation energy) in 6 of them, by at most 0.8 eV. The larger ones among them had had about 50 to 65 starts on PET-MAD, where later ones have 112."], "first_starts_that_became_something_else_on_PET-MAD": {"MoH(cyclo[CCHCHCHCH])*": 5}, "formation_energy_eV": {"reaction": "Mo(solid) + 5 CH4(g) → Mo(Cp)* + 7.5 H2(g)", "rev-vdW-DF2": 4.26, "r²SCAN+rVV10": 4.77, "optB88-vdW": 4.26, "RPBE": 5.43, "range": "1.17 eV, 25% of their mean size (0.51 eV without RPBE)", "signs": "agree"}, "in_rev-vdW-DF2": {"bonded": "Mo to 1 Mo and 4 Si", "bonds_to_the_slab_Å": {"Mo1–Si(s)": [2.44, 2.5, 2.56, 2.62], "Mo1–Mo(s)": [2.73]}, "own_bonds_Å": {"Mo1–C2": 2.33, "Mo1–C4": 2.35, "C2–C4": 1.43, "Mo1–C6": 2.37, "C4–C6": 1.43, "Mo1–C8": 2.35, "C6–C8": 1.43, "Mo1–C10": 2.33, "C2–C10": 1.43, "C8–C10": 1.43}, "bader_charge_e": 0.3, "bader_charges_e": {"Mo1": 0.6, "C2": -0.14, "C4": -0.12, "C6": -0.12, "C8": -0.13, "C10": -0.13}, "work_function_eV": {"clean": 5.07, "with_it": 4.34}, "d_band_centre_of_the_bonded_atoms_when_clean_eV": -0.28, "largest_move_of_a_slab_atom_Å": 0.21, "wavenumbers_cm-1": "41 52 75 133 157 210 322 346 349 583 586 781 789 813 816 819 878 888 989 991 1043 1044 1099 1242 1340 1343 1403 1406 3127 3136 3145 3150 3157", "poses_and_their_eV_above_it_on_the_structures_mesh": [["Mo to 1 Mo and 4 Si", 0.0], ["Mo to 1 Mo and 4 Si", 0.03], ["Mo to 1 Mo and 4 Si", 0.1]], "structure_Å": "Mo1 0.00 0.00 0.88; C2 -0.47 1.09 2.89; H3 -0.75 2.14 2.86; C4 -1.38 -0.01 2.79; H5 -2.46 0.05 2.73; C6 -0.61 -1.21 2.82; H7 -1.00 -2.22 2.82; C8 0.78 -0.86 2.92; H9 1.61 -1.55 2.97; C10 0.85 0.57 2.98; H11 1.76 1.15 3.09; Mo(s) 0.19 1.13 -1.59; Si(s) 1.26 -1.25 -0.88; Si(s) -2.04 -0.07 -0.46; Si(s) 2.23 0.96 0.07; Si(s) -0.80 -2.33 -0.01"}, "run_times": ["a search for a fragment's poses with the learned potential PET-MAD (71 atoms): 543 s on 16 vCPUs (AMD EPYC).", "relaxations with a learned potential, and not DFT (71 atoms): 23 s on one shared H100.", "rev-vdW-DF2 relaxation of a slab, 6 runs (60 to 71 atoms): 35 to 440 s each on 16 vCPUs (AMD EPYC, Intel Xeon).", "rev-vdW-DF2 single point on a slab, with a search for lower electronic states, 3 runs (60 to 71 atoms): 17 to 481 s each on 16 vCPUs (AMD EPYC, Intel Xeon).", "r²SCAN+rVV10 single point on a slab, with a search for lower electronic states, 2 runs (60 to 71 atoms): 61 to 114 s each on 16 vCPUs (AMD EPYC, Intel Xeon).", "optB88-vdW single point on a slab, with a search for lower electronic states, 2 runs (60 to 71 atoms): 19 to 101 s each on 16 vCPUs (AMD EPYC, Intel Xeon).", "RPBE single point on a slab, with a search for lower electronic states, 2 runs (60 to 71 atoms): 21 to 34 s each on 16 vCPUs (AMD EPYC, Intel Xeon).", "rev-vdW-DF2 force constants of an adsorbate by finite differences in the DFT code, 2 runs (71 atoms): 237 to 823 s each on 16 vCPUs (AMD EPYC, Intel Xeon)."]}